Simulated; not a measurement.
{"formula": "CaRhIrP2", "space_group": "P3_221", "property": "band gap", "method": {"name": "HSE06, without phonons or spin–orbit coupling, but for the values that name the coupling", "program": "dft", "known_error": "In our tests on 13 compounds of Ru, Rh or Os without moments, to which it gave under 2.3 eV, HSE06's gap was always wider than the measured one, by 0.35 eV on average."}, "notes": ["HSE06's band edges were sought on its k-mesh, at points where the ground state's bands lie at or near their edges, and where its own levels pointed to a narrower gap. So a place that symmetry doesn't fix is usually taken from those bands, and is only rough.", "The change that spin–orbit coupling makes to the gap is from HSE06 made self-consistent with it.", "Coordinates of k are in the reciprocal axes of the conventional cell."], "structure": {"cell": {"a": 6.625, "c": 6.993}, "sites": [["Ca", "3a", 0.3963, 0, "2/3"], ["Rh", "3a", 0.8661, 0, "2/3"], ["Ir", "3b", 0.4814, 0, "1/6"], ["P", "6c", 0.1146, 0.7758, 0.0419]], "relaxed_in": "r²SCAN", "starting_structure": "a calculated one, made by putting other elements into a structure from the Materials Project or the Crystallography Open Database and relaxing it with the learned potential PET-OMat"}, "values": {"band_gap_eV": 0.66, "gap_type": "indirect, but nearly direct", "valence_top_at": "near k = (0.22, 0, 0.11)", "conduction_bottom_at": "near k = (0, 0, 0.06)", "least_direct_gap_eV": 0.68, "least_direct_gap_at": "near k = (0.22, 0, 0.11)", "band_gap_with_spin_orbit_eV": 0.55, "gap_type_with_spin_orbit": "indirect", "least_direct_gap_with_spin_orbit_eV": 0.61}, "ground_state": {"method": "r²SCAN", "program": "dft", "energy_above_hull_meV_per_atom": 0, "band_gap_eV": 0.39, "band_gap_with_spin_orbit_eV": 0.32, "magnetic_order": "none"}, "notes_on_the_results": {"notes": ["At their nearest, the two edges' k-points lie 0.25 Å⁻¹ apart.", "The coupling changes the ground state's gap by at most a third, and on average narrows its direct gaps by under a third of the least one, so the bands are taken not to be inverted by it."]}, "run_times": {"this_property": ["HSE06 single point with band energies, 2 runs (15 atoms, bands at 5 k-points): 46 s (36 k-points) and 64 s (4×4×4 k-mesh) on 16 vCPUs (AMD EPYC).", "HSE06+SOC single point with band energies (15 atoms, 36 k-points, bands at 3 k-points): 2.9 min on 32 vCPUs (AMD EPYC).", "Together these used 2.0 vCPU-hours."]}}